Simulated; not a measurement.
{"formula": "C4H17N8O4PS2", "space_group": "P-1", "property": "band gap", "method": {"name": "HSE06, without phonons or spin–orbit coupling, but for the values that name the coupling", "program": "dft", "known_error": "In our tests on crystals of molecules or rare-gas atoms, HSE06's gap was 2 to 4.6 eV narrower than our G₀W₀'s and 3.8 narrower than one measured band gap, though 0.3 above one edge of absorption."}, "notes": ["HSE06's band edges were sought on its k-mesh, at points where the ground state's bands lie at or near their edges, and where its own levels pointed to a narrower gap. So a place that symmetry doesn't fix is usually taken from those bands, and is only rough.", "Coordinates of k are in the reciprocal axes of the conventional cell."], "structure": {"cell": {"a": 7.532, "b": 7.844, "c": 12.14, "alpha": 73.56, "beta": 73.58, "gamma": 86.05}, "sites": [["C", "2i", 0.019, 0.1549, 0.1406], ["C", "2i", 0.0583, 0.6719, 0.5311], ["C", "2i", 0.1454, 0.1078, 0.8606], ["C", "2i", 0.2588, 0.2072, 0.4431], ["H", "2i", -0.0043, 0.3377, 0.8621], ["H", "2i", 0.0467, 0.8474, 0.3776], ["H", "2i", 0.1288, 0.911, 0.1341], ["H", "2i", 0.1122, 0.5089, 0.6803], ["H", "2i", 0.1602, 0.403, 0.3209], ["H", "2i", 0.2116, 0.3231, 0.14], ["H", "2i", 0.2318, 0.3471, 0.8585], ["H", "2i", 0.2685, 0.7518, 0.3842], ["H", "2i", 0.2916, 0.1069, 0.1302], ["H", "2i", 0.2987, 0.5498, 0.5519], ["H", "2i", 0.3118, 0.899, 0.8603], ["H", "2i", 0.4178, 0.0928, 0.8647], ["H", "2i", 0.4467, 0.6493, 0.0104], ["H", "2i", 0.4562, 0.3506, 0.2933], ["H", "2i", 0.4162, 0.2349, 0.6225], ["H", "2i", 0.4708, 0.8408, 0.6144], ["H", "2i", 0.4749, 0.3619, 0.6877], ["P", "2i", 0.3795, 0.6504, 0.1311], ["O", "2i", 0.2024, 0.5361, 0.1821], ["O", "2i", 0.345, 0.8438, 0.1328], ["O", "2i", 0.4705, 0.432, 0.8079], ["O", "2i", 0.498, 0.3331, 0.6105], ["N", "2i", -0.0053, 0.0176, 0.8631], ["N", "2i", 0.128, 0.7559, 0.4178], ["N", "2i", 0.1212, 0.2768, 0.8598], ["N", "2i", 0.1225, 0.3164, 0.4078], ["N", "2i", 0.1619, 0.5617, 0.5913], ["N", "2i", 0.1896, 0.1981, 0.1359], ["N", "2i", 0.3065, 0.0305, 0.8597], ["N", "2i", 0.4239, 0.2377, 0.3642], ["S", "2i", 0.154, 0.6978, 0.8507], ["S", "2i", 0.2263, 0.0444, 0.5736]], "relaxed_in": "r²SCAN+rVV10", "starting_structure": "a measured one from the Crystallography Open Database"}, "values": {"band_gap_eV": 4.19, "gap_type": "indirect", "valence_top_at": "zone-boundary point k = (0.5, 0, 0.5)", "conduction_bottom_at": "zone-boundary point k = (0, 0.5, 0)", "least_direct_gap_eV": 4.24, "least_direct_gap_at": "near k = (0.25, −0.17, 0.08)", "band_gap_with_spin_orbit_eV": 4.18}, "ground_state": {"method": "r²SCAN+rVV10", "program": "dft", "energy_above_hull_meV_per_atom": 73, "band_gap_eV": 3.31, "magnetic_order": "none"}, "notes_on_the_results": {"notes": ["The gap with spin–orbit coupling is HSE06's, less the 0.01 eV that the coupling takes from the gap in r²SCAN on this structure.", "The remaining notes are on the crystal's structure and ground state.", "Its volume ends 5% smaller than in the measured structure from which it began. The calculation leaves out thermal and zero-point expansion."]}, "run_times": {"this_property": ["HSE06 single point with band energies (72 atoms, 12 k-points, bands at 7 k-points): 60 s on 32 vCPUs (Intel Xeon).", "r²SCAN single point, 2 runs (72 atoms): 12 s (18 k-points) and 52 s (72 k-points) on 16 vCPUs (Intel Xeon).", "r²SCAN single point with band energies, 3 runs (72 atoms, 18 k-points): from 16 s (bands at 44 k-points) to 44 s (bands at 79 k-points) on 16 vCPUs, summing to 86 s.", "r²SCAN+SOC single point with band energies (72 atoms, 18 k-points, with a search for the band edges over many further k-points): 58 s on 16 vCPUs (Intel Xeon).", "Together these used 87 vCPU-minutes.", "Of these, the runs added for a study of the band edges with spin–orbit coupling (methods run: r²SCAN, r²SCAN+SOC) used 55 vCPU-minutes.", "A calculation may also rest on runs that weren't added for it."]}}